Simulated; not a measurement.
{"formula": "Mg4Ag2Au3", "space_group": "C2/m", "property": "Bader charges", "method": {"name": "r²SCAN, with Bader's analysis of the density", "program": "our DFT code", "known_error": "In our tests on over 100 crystals, our DFT code's and VASP's mean charges of an element differed by 0.01 e in the median, and by about 0.3 e at most, in perchlorates, where our DFT code's match a calculation with all the electrons."}, "notes": ["Sites are numbered by element in the order of the structure's list, and are given only where an element's atoms differ by 0.05 e or more.", "A Bader charge is not an oxidation state: in a salt it's usually smaller, and in an alloy it also counts how the atoms share the space.", "Our own script averages the atoms' charges, and gives any maximum of the density on a bond between two like atoms of a non-metal or metalloid to those atoms.", "Electrons between the atoms, as in an electride, count as an atom's unless the density has a maximum there.", "The values leave out spin–orbit coupling."], "values": {"mean_charges_e": {"Mg": 1.59, "Ag": -0.8, "Au": -1.59}, "charges_of_unlike_sites_e": {"Au1": -2.15, "Au2": -1.31}, "mean_basin_volumes_Å3": {"Mg": 5.9, "Ag": 23.5, "Au": 29.2}}, "structure": {"cell": {"a": 8.042, "b": 4.575, "c": 8.603, "beta": 91.23}, "sites": [["Mg", "4i", 0.0034, 0, 0.3283], ["Mg", "4i", 0.3346, 0, 0.1049], ["Ag", "4i", 0.3304, 0, 0.7692], ["Au", "2a", 0, 0, 0], ["Au", "4i", 0.3351, 0, 0.427]], "relaxed_in": "r²SCAN", "starting_structure": "a calculated one from the Alexandria database"}, "ground_state": {"method": "r²SCAN", "program": "our DFT code", "energy_above_hull_meV_per_atom": 54, "magnetic_order": "none"}, "run_times": {"this_property": ["Our DFT code, r²SCAN single point with Bader charges (9 atoms, 605 k-points): 13 s on 16 vCPUs (AMD EPYC)."]}}